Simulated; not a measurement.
{"molecule": "Co(CO)(NO)(PF3)", "what": "The cross section and rate for the ionisation of carbonyl(nitrosyl)(trifluorophosphine)cobalt by electrons, with its polarisability, in the gas", "formula": "CCoF3NO2P", "ligands": {"CO": "carbonyl", "NO": "nitrosyl", "PF3": "trifluorophosphine"}, "about": "Each species is calculated as one molecule in vacuum, in its lowest form found. Molecules are chosen to fill series, and some have never been made.", "series": ["The ions of Co(CO)(NO)L (L neutral), in the gas"], "method": {"structure": "The lowest form found of the neutral, a singlet, from starts that the learned potential OrbMol-v2 proposed. It was relaxed in ωB97X-D3(BJ), in PySCF.", "cross_section": "The binary-encounter-Bethe (BEB) model of Kim and Rudd (Phys. Rev. A 50, 3954), a formula with no fitted constant, on the binding and kinetic energies of Hartree–Fock orbitals from PySCF 2.15.1. Those are in def2-TZVP. The level with the largest share (59%) of the orbital that ωB97X-D3(BJ)'s ion lacks is moved to ωB97M-V's vertical ionisation energy, as is any that lies above that, and the others keep Hartree–Fock's energies, which are often too deep. The rates depend strongly on those levels, so they're rougher than the peak. It's the total over all the ions that a collision gives, but leaves out excitation followed by autoionisation. Orbitals of like energies are listed together. Atoms beyond Ne have that basis uncontracted, and SBKJC core potentials, after Huo and Kim (Chem. Phys. Lett. 319, 576). Ionisation from those cores is left out.", "on_G₀W₀'s_levels": "The same sum, on ωB97X-D3(BJ)'s orbitals in that basis, with their binding energies from PySCF's G₀W₀ (density-fitted, by analytic continuation), and with no level moved. Each estimates a band of the photoelectron spectrum, without spin–orbit coupling, though beyond about 20 eV a real band often breaks up into satellites. Levels that DFT puts deeper than 40 eV only keep DFT's energies, and are marked so. A level's make-up is Löwdin's, in the free atoms' orbitals. Each spin has levels of its own, which only roughly stand for the ion's multiplets.", "dipole_and_polarisability": "ωB97M-V without its VV10 term, in PySCF, with all electrons in x2c-TZVPPall and diffuse functions. The polarisability is the electronic part alone, from the dipole in small static fields."}, "checks_against_measurements": ["On 1 measured peak cross section of a transition metal's compound, BEB on Hartree–Fock's levels is off by 0.30 Å² (2.0%), but that is too few to judge. BEB on G₀W₀'s levels is off by 9.7%.", "The rates, and the cross sections away from the peak, aren't checked.", "On 23 measured first photoelectron bands of transition metals' compounds (mostly closed shells), G₀W₀ is off by a mean of 0.25 eV (2.6%) and at most 0.7 eV, which passes the limit of 5% that was set beforehand. Their deeper levels aren't checked.", "On 16 measured polarisabilities (of hydrides, halides, three metallocenes and OsO4), ωB97M-V is off by a mean of 0.31 Å³ (3.6%), which passes the limit of 6% that was set beforehand, as do its trends. It had no case like this one, so this counts as unchecked."], "doubts": ["Some of these results are doubtful; see the notes after them."], "vertical_ionisation_energy_eV": {"ωB97M-V": 8.01, "PBE0-D3(BJ)": 8.11, "r²SCAN-D4": 8.31, "B2GP-PLYP-D3(BJ)": 7.87}, "Hartree–Fock_orbitals_[binding_eV,kinetic_eV,electrons]": [[8.4, 75.3, 1], [9.9, 69.1, 2, "moved to the ionisation energy"], [12.9, 81.7, 1], [13.6, 60.3, 1], [13.7, 175.1, 1], [14.1, 65.9, 1], [14.1, 184.9, 1], [14.8, 109.3, 1], [15.4, 52.5, 1], [16.4, 142.3, 1], [16.9, 151.3, 1], [17.2, 75.2, 1], [17.8, 122.0, 1], [18.2, 57.6, 2], [18.2, 135.4, 1], [18.7, 56.5, 1], [18.9, 90.9, 2], [19.1, 142.4, 2], [19.2, 59.7, 2], [19.3, 69.6, 1], [19.3, 83.5, 2], [19.3, 91.9, 1], [19.3, 111.8, 1], [20.4, 136.0, 1], [20.5, 83.5, 4], [22.0, 72.3, 3], [22.4, 76.7, 4], [22.8, 67.2, 1], [23.2, 85.8, 1], [26.0, 63.0, 2], [26.9, 72.2, 1], [39.4, 72.9, 1], [41.7, 77.7, 3], [45.4, 104.7, 4], [46.8, 92.6, 2], [77.6, 113.4, 3], [86.0, 115.9, 2], [87.2, 116.4, 1], [121.5, 60.0, 1], [128.9, 60.9, 1], [309.9, 436.1, 2], [424.9, 602.0, 2], [561.5, 794.4, 4], [717.6, 1013.4, 6]], "BEB_cross_section_Å²": {"10 eV": 0.352, "12 eV": 0.718, "15 eV": 1.29, "20 eV": 2.58, "30 eV": 6.17, "50 eV": 10.3, "70 eV": 12.1, "100 eV": 12.9, "200 eV": 11.8, "500 eV": 7.88, "1000 eV": 5.05}, "its_peak": {"eV": 111, "Å²": 12.9}, "BEB_rate_coefficient_for_Maxwellian_electrons_m³_per_s": {"kT = 2 eV": {"value": 3.7e-16, "with_the_methods'_highest_and_lowest_ionisation_energies": [3.3e-16, 4e-16]}, "kT = 3 eV": {"value": 2.2e-15, "with_the_methods'_highest_and_lowest_ionisation_energies": [2e-15, 2.3e-15]}, "kT = 5 eV": {"value": 1.2e-14, "with_the_methods'_highest_and_lowest_ionisation_energies": [1.1e-14, 1.2e-14]}, "kT = 10 eV": {"value": 6.4e-14, "with_the_methods'_highest_and_lowest_ionisation_energies": [6.3e-14, 6.5e-14]}}, "on_G₀W₀'s_levels": {"G₀W₀_levels_[binding_eV,kinetic_eV,electrons,make-up]": [[8.3, 92.0, 2, "34% N 2p, 31% O 2p"], [8.6, 150.5, 1, "68% Co 3d"], [9.0, 167.2, 2, "80% Co 3d"], [9.1, 143.4, 1, "50% Co 3d"], [9.4, 161.2, 1, "68% Co 3d"], [9.7, 190.7, 1, "88% Co 3d"], [9.9, 192.5, 1, "90% Co 3d"], [10.4, 187.3, 1, "82% Co 3d"], [13.4, 64.5, 1, "36% F 2p, 21% P 3s"], [13.6, 93.1, 1, "31% F 2p, 29% Co 3d"], [14.9, 61.0, 2, "47% O 2p, 40% N 2p"], [15.8, 76.5, 1, "28% O 2p"], [16.2, 67.5, 1, "32% F 2p"], [16.2, 93.0, 2, "100% F 2p"], [16.5, 56.5, 6, "61% O 2p"], [16.5, 86.6, 4, "88% F 2p"], [16.6, 72.7, 1, "40% O 2p"], [17.2, 72.0, 1, "42% O 2p, 22% N 2p"], [17.7, 81.8, 4, "97% F 2p"], [18.9, 63.4, 2, "68% F 2p"], [19.6, 69.0, 2, "46% O 2p, 21% C 2s"], [19.7, 76.2, 4, "82% F 2p"], [20.7, 75.0, 1, "37% N 2s, 20% O 2s"], [22.5, 71.4, 1, "32% N 2s"], [22.8, 65.0, 2, "52% F 2p, 22% P 3s"], [35.3, 78.0, 3, "54% O 2s"], [35.8, 77.3, 1, "49% O 2s, 26% N 2s"], [38.6, 105.4, 4, "88% F 2s"], [40.1, 90.1, 2, "75% F 2s"], [67.8, 113.7, 3, "99% Co 3p", "DFT's"], [70.2, 114.7, 3, "99% Co 3p", "DFT's"], [105.9, 59.9, 1, "97% Co 3s", "DFT's"], [108.1, 60.3, 1, "97% Co 3s", "DFT's"], [283.5, 435.4, 2, "99% C 1s", "DFT's"], [395.3, 601.4, 2, "100% N 1s", "DFT's"], [525.4, 793.7, 4, "100% O 1s", "DFT's"], [675.4, 1012.8, 6, "100% F 1s", "DFT's"]], "BEB_cross_section_Å²": {"10 eV": 0.291, "12 eV": 0.84, "15 eV": 1.66, "20 eV": 3.83, "30 eV": 8.46, "50 eV": 13.3, "70 eV": 15.3, "100 eV": 16.1, "200 eV": 14.6, "500 eV": 9.67, "1000 eV": 6.18}, "its_peak": {"eV": 106, "Å²": 16.1}, "BEB_rate_coefficient_for_Maxwellian_electrons_m³_per_s": {"kT = 2 eV": 4.1e-16, "kT = 3 eV": 2.7e-15, "kT = 5 eV": 1.6e-14, "kT = 10 eV": 8.7e-14}, "agreement": "Its first level, at 8.26 eV, is 3% above ωB97M-V's vertical ionisation energy. Its peak is 25% above that on Hartree–Fock's levels, and its rate at kT = 3 eV is 23% above theirs."}, "in_ωB97M-V": {"dipole_moment_D": 1.89, "mean_polarisability_Å³": 13.0}, "atoms_in_ωB97X-D3(BJ)_Å": "Co 0.000 0.000 0.000; C -1.560 0.387 -0.887; O -2.489 0.716 -1.447; N 0.593 0.935 1.292; O 1.049 1.628 2.116; F 1.364 0.049 -2.846; P 1.363 -0.705 -1.478; F 2.899 -0.647 -1.202; F 1.286 -2.173 -2.018", "notes_on_the_results": {"doubts": ["In ωB97M-V, Co(CO)(NO)(PF3) is a mixture of spins (⟨S²⟩ is 1.14, against 0.00 for a pure singlet), and no energy is corrected for that.", "In ωB97M-V, Co(CO)(NO)(PF3)⁺ at the neutral's structure is a mixture of spins (⟨S²⟩ is 1.31, against 0.75 for a pure doublet), and no energy is corrected for that."]}, "run_times": ["ωB97X-D3(BJ) relaxations of a neutral species, with its vibrations, and its single points in four functionals and with spin–orbit coupling, and its ions at that structure, its Hartree–Fock orbitals and its dipole in small fields, in PySCF (9 atoms): 2,049 s on 8 vCPUs (AMD EPYC).", "ωB97X-D3(BJ) single points of a neutral and its cation, with the neutral's Hartree–Fock orbitals and G0W0 levels, in PySCF (9 atoms): 752 s on 8 vCPUs (AMD EPYC)."]}